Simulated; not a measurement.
{"title": "Selective deposition: WCl₅ [tungsten pentachloride] on a layer of the inhibitor SiMe₂(NMe₂)₂ [bis(dimethylamino)dimethylsilane] on bare TiN(100)", "layer": {"each_molecule_binds_by": "SiMe₂(NMe₂)₂ → SiC₄H₁₂N* + C₂H₆N*", "molecules_in_the_full_cell": 2, "molecules_per_nm2": 1.1, "note": "The layer is taken as given here, whether or not it would form and last at a process's temperature."}, "notation": "A star marks what is bound to the surface, and an inhibitor's group is written as its formula in square brackets.", "series": [{"series": "Selective deposition: WCl₅ [tungsten pentachloride] on a layer of SiMe₂(NMe₂)₂ [bis(dimethylamino)dimethylsilane] on each surface", "what_changes": "the surface"}, {"series": "Selective deposition: each precursor on a layer of SiMe₂(NMe₂)₂ [bis(dimethylamino)dimethylsilane] on bare TiN(100)", "what_changes": "the precursor"}, {"series": "Selective deposition: WCl₅ [tungsten pentachloride] on a layer of each inhibitor on bare TiN(100)", "what_changes": "the inhibitor"}], "method": {"slab": "The slab was cut from the bulk crystal, with 4 atomic layers. The lowest 2 are held at the bulk's places. Its pattern was then repeated in a wider cell. Learned potentials proposed the layer's packing. For this record DFT relaxed all but the 80 held atoms of the slab's 214 (Ti₈₀Si₂C₁₂H₃₆N₈₄), in a periodic cell of 13.36 by 13.36 Å at 90° (1.78 nm²) that is 25 Å high. Those atoms and that height are the full layer's.", "dft": "Plane-wave PAW DFT, with a cutoff of 510 eV (around which the plane waves fade out), a 2×2 mesh of k-points shifted from Γ by 0.5 and 0.5 of a step, Gaussian smearing of 0.2 eV and a dipole correction. Each gas is one molecule in a box, at the same cutoff. Structures were converged on r²SCAN+rVV10's own forces, to 0.05 eV/Å, or at worst 0.1, unless a doubt says otherwise, by our optimiser, in which a learned potential only chooses the next point. Each energy is then a single point with a search for lower electronic states, magnetic ones included. The values in optB88-vdW and rev-vdW-DF2 are such single points on r²SCAN+rVV10's structures, and not those methods' own minima or saddles.", "search": "The structures were proposed by the potential PET-MAD (PET-MAD-S 1.6, learned from r²SCAN without spin), with D3(BJ) added. For binding, the whole precursor was dropped on the layer from up to 28 starts, and the lowest were briefly annealed with the layer. A reaction's own start counts as bound too, unless the potential's way in to it has a hump that would hinder it. A lower start behind such a hump is noted, or listed as a reaction if it binds by over 1.8 eV. Each search's energies count from the lowest, in DFT, of a few forms of the layer alone, among them any lower one that it had itself made. These reactions were searched, unless a note says otherwise: the sort that is fastest on the clean face and up to two others, at the roomiest places that the layer leaves, and the likeliest of a few sorts of attack on the inhibitor. For each, the precursor was lowered into the layer from up to 28 starts, held with its bonds half made, and annealed. The lowest structures were climbed to saddles, or scanned along those bonds. Where the top was low, the precursor was also drawn back out by stages, to look for a higher point on its way in. DFT then converged the best path's top and its products, but didn't follow the path between them. A saddle has a negative curvature in DFT along the reacting bonds, and may have soft unstable motions besides. Where none was reached, the top is a structure that springs held, without the springs' energy, which can lie above or below the true saddle. Where the way in has a top too, the values are for the one whose free energy at 500 K is estimated to be higher, and each rate takes whichever is higher by its own method and temperature. A second learned potential also annealed some of the best structures, and its structure is used where DFT found that clearly lower. A lower pose or path, or another reaction altogether, may exist.", "warnings": "The optimiser's points go through the program's interface for dynamics, which can warn of a trajectory's energy whenever the search jumps to an unrelated structure. A real change of electronic state at a given structure shows against its single point, and is then listed as a doubt.", "states": "All of these are r²SCAN+rVV10's, unless a key names another method. An atom's number is its place in the cell, and a bonded neighbour is any atom within about 1.3 times the sum of the covalent radii, which at a saddle can be a mere contact. Energies count from the surface before the step, with any arriving gas far away. Atoms' moments are Hirshfeld's. The dipole is the whole cell's, and is positive where its positive end is on top. The room above a site is the mean distance to the inhibitors' nearest heavy atom from points 1.5, 3 and 4.5 Å above it, each counted up to 6 Å. Positions are those of the precursor and the atoms that hold it, with the vacuum along +z.", "rates": "Rates are by transition-state theory, from each named method's energies on r²SCAN+rVV10's structures, with a value for each temperature. The spread is the range of the methods' logarithms. rev-vdW-DF2 and optB88-vdW are close kin, so their agreement shows little. Gases are ideal, with their translation, rigid rotation, symmetry number and spin. Vibrations from the clean face are r²SCAN+rVV10's harmonic ones for the same sort of state without the inhibitor, so they leave out any entropy that crowding takes. Estimated vibrations come from a rule of ours, which turns a gas's rigid motions into soft vibrations and is fitted to calculated ones, so their prefactors are only typical ones. On 919 calculated states, most of them outside that fit, it misses the free energy's thermal part by 12% on average (about 13-fold in a rate at 280 °C), and by far more with bulky ligands, so it's shifted to match a like calculated state where there is one. Every site is taken to cover 0.2 nm², to match the calculated one, to ignore its neighbours and to trap each molecule that strikes it while it's empty. Desorption follows from that by detailed balance. “At once” marks a constant over kT/h, about 10¹³ s⁻¹, where this theory fails and no spread is given. A reaction's rate is how fast an unreacted site is converted for good, if that were its only reaction. A product can fall back until its by-product leaves, or until a further step uses it up, which is assumed to take a second. Only the time that a site spends unreacted is counted, so a rate can exceed that step's. The rate includes the wait for a molecule, so it can't exceed the collisions, and methods that all reach that limit may still differ on the barrier. Tunnelling, other conformers and a weakly bound molecule's free gliding are left out, so the spread isn't the whole error. These are single steps on an ideal face, and not rates of growth."}, "known_errors": ["This method's transition states missed our check against measurements: r²SCAN+rVV10 put 18 of 19, mostly of small molecules on silicon and metals, lower against the gas than experiments do, and was off by 0.38 eV on average (76% of their mean size, or 3.7 decades in a rate at 250 °C), and rev-vdW-DF2 by 0.30 eV (59%). A second check judged r²SCAN+rVV10's mean errors by pass marks that we fixed beforehand. Its measurements are mostly of small molecules, and its desorptions mostly of weakly bound ones, near 200 K. The 55 free-energy barriers to desorption from metals were 22% off, mostly too high, which passes, but is no better than guessing one value for all (rev-vdW-DF2 was 30% off, mostly too low, and misses). Without Au and Ag r²SCAN+rVV10's error is 32%, which would miss. The 31 on bare oxides and graphite were 18% off, which passes (rev-vdW-DF2 was 29% off, and misses). The 20 prefactors of desorption were 1.5 decades off, mostly too high, which only just passes, but is no better than guessing one value for all. The 16 free-energy barriers to a first reaction on metals were 26% off, mostly too low, which misses (rev-vdW-DF2 was 26% off, mostly too low, and misses). The 14 free-energy barriers to a layer's decomposition on metals were 51% off, mostly too high, which misses, and is no better than guessing one value for all (rev-vdW-DF2 was 50% off, and misses). The worst was four times too high, in a perfect layer that left its fragments no free site, and 3 more layers gave no value. The 10 chances that a precursor reacts at a collision were 4.2 decades off, too high in 8, which misses, and is no better than guessing one value for all (rev-vdW-DF2 was 4.0 decades off, too high in 8, and misses). About half of those references are our estimates from the dose that saturates a face, whereas the calculation is for its best site. The 12 chances that H₂ or CH₄ reacts at a collision with a metal were 1.6 decades off, too high in 12, which passes (rev-vdW-DF2 was 1.0 decades off, too high in 10, and passes). The 43 full layers' densities were 27% off, which misses. On metals the outcome was right for 42 of 43 molecules that react on heating, and 18 of 27 that leave whole, which misses. Another 5 of its slowest cases hadn't ended. No rate was checked for a precursor of Mo, Ru or Hf, on a native oxide, or for any precursor on a layer.", "The layer is one packing in a small periodic cell, on an ideal slab, and a missing molecule repeats in every cell. A real layer has a range of gaps, and boundaries and dirt, and can spread aside to make room. A co-reactant can also change it, as by hydrolysing a silane's remaining ligands. So these numbers don't say whether a real film grows. No barrier in a layer has been checked against a measurement.", "Forty cases on layers were searched again, from another seed and with twice the effort. In r²SCAN+rVV10, 76 bound states moved by 0.06 eV on average (5% of the binding), and three were lower by 0.2 to 0.9 eV. 126 reactions' tops moved by 0.15 eV (13% of their mean distance from the gas's level): 12 were lower by 0.2 to 1.3 eV, and 14 higher by 0.2 to 1.0. So the fastest rate at 250 °C moved over a hundredfold on 17 of 75 faces. Both searches share their potentials and their rules for sites, and can miss the same path.", "Outside the rates, energies are electronic ones, extrapolated to no smearing, with no zero-point, thermal or entropy terms and no spin–orbit coupling. They hold for this slab and coverage, and the slab's size wasn't varied for this case.", "These are calculated steps on ideal slabs, and no forecast of whether or where a film grows, even where the methods agree. A rule that we built on such steps called 22 of 50 published cases of selective deposition rightly (44%), where always saying “no selectivity” gets 25."], "on_the_full_layer": {"the_layer_alone": {"room_above_the_roomiest_site_Å": 3.4, "work_function_eV": 2.37, "dipole_e_Å": 0.15}, "binding": {"value": {"quantity": "adsorption energy of the whole precursor, which is negative where it binds", "eV": {"r²SCAN+rVV10": -3.38, "optB88-vdW": -2.94, "rev-vdW-DF2": -2.61}, "agreement": "The slab's 3 methods with dispersion agree on the sign, and span 0.77 eV, or 23% of r²SCAN+rVV10's value."}, "held_by": "bonding of its Cl to the face's Ti", "shortest_distances_Å": {"its Cl to the face's Ti": 2.54}, "height_of_its_W_above_the_undisturbed_layer's_highest_heavy_atom_Å": 1.2, "bader_charge_of_the_bound_molecule_e": -1.37, "notes": ["rev-vdW-DF2's values are less sure, since the program warned of the bound precursor (density in vacuum)."]}, "reactions": [{"sort": "scission of its W–Cl bond", "equation": "WCl₅ → WCl₄* + Cl*", "outcome": "Its products lie above any top that was found, so it rises to them.", "doubts": ["Some of these results are doubtful; see the notes after them."], "values": [{"quantity": "reaction energy with all the products on the surface, from the layer and the gas apart", "eV": {"r²SCAN+rVV10": -2.56, "optB88-vdW": -2.12, "rev-vdW-DF2": -1.78}, "agreement": "The slab's 3 methods with dispersion agree on the sign, and span 0.78 eV, or 30% of r²SCAN+rVV10's value."}], "notes": ["optB88-vdW's values are less sure, since the program warned of the reaction's top and the products on the surface (density in vacuum).", "rev-vdW-DF2's values are less sure, since the program warned of the reaction's top and the products on the surface (density in vacuum)."], "states": [{"state": "the products on the surface", "energy_eV": -2.56, "lengths_Å": {"W215–Cl217": 6.01, "Cl217–Ti134": 2.39}, "height_of_its_W_above_the_undisturbed_layer's_highest_heavy_atom_Å": 1.8, "bonded_neighbours_Å": {"Ti134": "N152 2.12, N147 2.13, N146 2.13, N151 2.14, N114 2.16, Cl217 2.39", "W215": "Cl216 2.28, Cl220 2.30, Cl219 2.31, Cl218 2.42", "Cl217": "Ti134 2.39"}, "bader_charges_e": {"Ti134": 1.93, "W215": 1.68, "Cl217": -0.71}, "moments_muB": {"cell": 2.85, "Ti134": 0.0, "W215": 2.17, "Cl217": 0.0}, "work_function_eV": 4.12, "dipole_e_Å": -1.6}], "notes_on_the_results": {"doubts": ["The program warned of the electronic state or energy of the products on the surface (density in vacuum)."]}}, {"sort": "an attack at the N that anchors the inhibitor, with a ligand going to the face's Ti", "equation": "[C₂H₆N]* + WCl₅ → Cl* + [C₂H₆N]WCl₄*", "outcome": "DFT relaxed its product. The learned potential's path was highest only beyond that.", "doubts": ["Some of these results are doubtful; see the notes after them."], "values": [{"quantity": "reaction energy with all the products on the surface, from the layer and the gas apart", "eV": {"r²SCAN+rVV10": -4.75, "optB88-vdW": -4.35, "rev-vdW-DF2": -4.07}, "agreement": "The slab's 3 methods with dispersion agree on the sign, and span 0.68 eV, or 14% of r²SCAN+rVV10's value."}, {"quantity": "reaction energy with its last product in the gas, from the layer and the gas apart", "eV": {"r²SCAN+rVV10": -1.46, "optB88-vdW": -1.32, "rev-vdW-DF2": -1.37}, "agreement": "The slab's 3 methods with dispersion agree on the sign, and span 0.14 eV, or 10% of r²SCAN+rVV10's value."}], "notes": ["optB88-vdW's values are less sure, since the program warned of the reaction's top and the products on the surface (density in vacuum).", "rev-vdW-DF2's values are less sure, since the program warned of the reaction's top and the products on the surface (density in vacuum)."], "states": [{"state": "the products on the surface", "energy_eV": -4.75, "lengths_Å": {"W215–N180": 1.92, "Cl216–Ti136": 2.58, "W215–Cl216": 2.52}, "height_of_its_W_above_the_undisturbed_layer's_highest_heavy_atom_Å": 1.0, "bonded_neighbours_Å": {"Ti136": "N116 2.09, N141 2.09, N153 2.09, N142 2.13, N154 2.16, Cl216 2.58", "N180": "C181 1.45, C179 1.45, W215 1.92", "W215": "N180 1.92, Cl218 2.35, Cl220 2.35, Cl219 2.51, Cl217 2.52, Cl216 2.52", "Cl216": "W215 2.52, Ti136 2.58"}, "bader_charges_e": {"Ti136": 1.9, "N180": -1.11, "W215": 2.05, "Cl216": -0.7}, "moments_muB": {"cell": 1.97, "Ti136": 0.01, "N180": -0.05, "W215": 1.59, "Cl216": 0.05}, "work_function_eV": 3.69, "dipole_e_Å": -1.17}, {"state": "the surface without what leaves", "energy_eV": -1.46, "lengths_Å": {"Cl216–Ti136": 2.44}, "bonded_neighbours_Å": {"Ti136": "N141 2.09, N153 2.12, N142 2.13, N116 2.15, N154 2.16, Cl216 2.44", "Cl216": "Ti136 2.44"}, "bader_charges_e": {"Ti136": 1.93, "Cl216": -0.75}, "work_function_eV": 2.68, "dipole_e_Å": -0.15}], "positions_Å": {"the products on the surface": "N116 6.68 6.68 10.25; Ti129 2.70 8.06 12.34; Ti135 3.97 5.35 12.33; Ti136 6.64 6.66 12.34; N141 6.01 4.67 12.37; N142 8.68 6.02 12.36; N153 4.67 7.35 12.29; N154 7.35 8.70 12.34; C179 6.49 8.63 17.74; N180 5.10 8.43 17.36; C181 4.26 9.52 17.83; W215 4.45 6.91 16.38; Cl216 6.45 7.12 14.86; Cl217 3.06 8.41 14.90; Cl218 2.53 6.57 17.68; Cl219 3.66 5.13 14.80; Cl220 5.67 5.28 17.55"}, "notes_on_the_results": {"doubts": ["No top was located before its product, and none is given. A constrained structure beyond that product stands in for one in its rates, which would be about the same without it.", "The program warned of the electronic state or energy of the products on the surface (density in vacuum).", "Bonds that the equation doesn't show have changed in the products on the surface (Ti130–N180 parted), and its energy includes that."]}}], "note_on_the_rates": "The bound precursor hardly leaves at these temperatures, so its metal is taken up however slowly it then reacts.", "rates": {"celsius": [250, 400, 550], "gas_pressure_Pa": 10, "log10_collisions_with_a_site_per_second": [4.1, 4.0, 4.0], "the_whole_molecule": {"vibrations": "estimated", "entropy_of_adsorption_J_per_mol_K_at_400_C_and_1_bar": -209, "desorption": {"log10_prefactor_per_second_at_400_C": 18.7, "arrhenius_activation_energy_eV_at_400_C": {"r²SCAN+rVV10": 3.23, "rev-vdW-DF2": 2.46, "optB88-vdW": 2.79}, "log10_rate_constant_per_second": {"r²SCAN+rVV10": [-12.5, -5.5, -1.1], "rev-vdW-DF2": [-5.0, 0.3, 3.6], "optB88-vdW": [-8.2, -2.2, 1.6], "spread": [7.5, 5.8, 4.7]}}, "log10_share_of_sites_taken_if_it_did_not_react": {"r²SCAN+rVV10": [0.0, 0.0, 0.0], "rev-vdW-DF2": [0.0, 0.0, -0.2], "optB88-vdW": [0.0, 0.0, 0.0], "spread": [0.0, 0.0, 0.2]}}, "reactions": [{"equation": "WCl₅ → WCl₄* + Cl*", "note": "Its energy rises all the way to its products, with no transition state. By r²SCAN+rVV10 at 250 °C its product mostly falls back, so its rate rests on the assumed further step, and would be higher if that is quicker.", "vibrations": "from the clean face and estimated", "log10_rate_per_site_per_second_if_it_were_the_only_reaction": {"r²SCAN+rVV10": [-8.0, -6.2, -5.1], "rev-vdW-DF2": [-8.0, -6.2, -5.3], "optB88-vdW": [-7.9, -6.1, -5.0], "spread": [0.1, 0.1, 0.3]}}, {"equation": "[C₂H₆N]* + WCl₅ → Cl* + [C₂H₆N]WCl₄*, where the inhibitor's group is in square brackets", "note": "A constrained structure stands in for its transition state, so its rate is rough.", "vibrations": "estimated", "log10_chance_that_a_colliding_molecule_reacts_before_it_leaves": {"r²SCAN+rVV10": [0.0, 0.0, 0.0], "rev-vdW-DF2": [0.0, 0.0, 0.0], "optB88-vdW": [0.0, 0.0, 0.0], "spread": [0.0, 0.0, 0.0]}, "log10_rate_per_site_per_second_if_it_were_the_only_reaction": {"r²SCAN+rVV10": [4.1, 4.0, 4.0], "rev-vdW-DF2": [4.1, 4.0, 4.0], "optB88-vdW": [4.1, 4.0, 4.0], "spread": [0.0, 0.0, 0.0]}}]}}, "on_the_layer_with_one_molecule_missing": {"doubts": ["Some of these results are doubtful; see the notes after them."], "the_layer_alone": {"room_above_the_roomiest_site_Å": 6.0, "work_function_eV": 2.56, "dipole_e_Å": -0.02}, "binding": {"doubts": ["Some of these results are doubtful; see the notes after them."], "value": {"quantity": "adsorption energy of the whole precursor, which is negative where it binds", "eV": {"r²SCAN+rVV10": -6.09, "optB88-vdW": -5.62, "rev-vdW-DF2": -5.43}, "agreement": "The slab's 3 methods with dispersion agree on the sign, and span 0.66 eV, or 11% of r²SCAN+rVV10's value."}, "held_by": "bonding of its W to the face's N and bonding of its Cl to the face's Ti", "shortest_distances_Å": {"its Cl to the face's Ti": 2.43, "its W to the face's N": 2.14}, "height_of_its_W_above_the_undisturbed_layer's_highest_heavy_atom_Å": -0.7, "bader_charge_of_the_bound_molecule_e": -1.43, "notes": ["optB88-vdW's values are less sure, since the program warned of the bound precursor and the layer alone (density in vacuum).", "rev-vdW-DF2's values are less sure, since the program warned of the bound precursor and the layer alone (density in vacuum)."], "notes_on_the_results": {"doubts": ["The program warned of the electronic state or energy of the bound precursor (density in vacuum)."]}}, "reactions": [{"sort": "scission of its W–Cl bond", "equation": "WCl₅ → WCl₄* + Cl*", "outcome": "DFT converged a saddle, which in the learned potential leads from the whole precursor to the products. On the way in between the inhibitors, the potential found no hump that lay above both its own top of the reaction and a level 1.1 eV under the gas.", "doubts": ["Some of these results are doubtful; see the notes after them."], "values": [{"quantity": "energy of the saddle, from the layer and the gas apart", "eV": {"r²SCAN+rVV10": -5.16, "optB88-vdW": -4.77, "rev-vdW-DF2": -4.51}, "agreement": "The slab's 3 methods with dispersion agree on the sign, and span 0.65 eV, or 13% of r²SCAN+rVV10's value."}, {"quantity": "barrier, from the bound precursor to the saddle", "eV": {"r²SCAN+rVV10": 0.93, "optB88-vdW": 0.85, "rev-vdW-DF2": 0.91}, "agreement": "The slab's 3 methods with dispersion span 0.08 eV, or 9% of r²SCAN+rVV10's value."}, {"quantity": "that top less the same reaction's on the clean face, each from its own reactants apart, in its own cell and at its own best site, which needn't be the same one", "eV": {"r²SCAN+rVV10": -0.27, "optB88-vdW": -0.3, "rev-vdW-DF2": -0.26}, "agreement": "The slab's 3 methods with dispersion agree on the sign, and span 0.04 eV, or 15% of r²SCAN+rVV10's value."}, {"quantity": "reaction energy with all the products on the surface, from the layer and the gas apart", "eV": {"r²SCAN+rVV10": -6.11, "optB88-vdW": -5.68, "rev-vdW-DF2": -5.46}, "agreement": "The slab's 3 methods with dispersion agree on the sign, and span 0.65 eV, or 11% of r²SCAN+rVV10's value."}], "notes": ["optB88-vdW's values are less sure, since the program warned of the reaction's top, the products on the surface and the layer alone (density in vacuum).", "In optB88-vdW the atoms' moments differ much from r²SCAN+rVV10's in the reaction's top.", "rev-vdW-DF2's values are less sure, since the program warned of the reaction's top, the products on the surface and the layer alone (density in vacuum).", "In rev-vdW-DF2 the atoms' moments differ much from r²SCAN+rVV10's in the reaction's top and the products on the surface."], "states": [{"state": "the reaction's top", "energy_eV": -5.16, "lengths_Å": {"W188–Cl190": 3.36, "Cl190–Ti123": 2.52}, "height_of_its_W_above_the_undisturbed_layer's_highest_heavy_atom_Å": -0.8, "bonded_neighbours_Å": {"Ti123": "N103 2.10, N156 2.10, N155 2.12, N158 2.14, N159 2.15, Cl190 2.52", "W188": "N146 2.15, Cl193 2.32, Cl191 2.40, Cl192 2.45, Cl189 2.46", "Cl190": "Ti123 2.52, Ti128 2.75"}, "bader_charges_e": {"Ti123": 1.91, "W188": 1.45, "Cl190": -0.69}, "moments_muB": {"cell": 0.56, "Ti123": -0.01, "W188": 0.77, "Cl190": 0.0}, "work_function_eV": 3.79, "dipole_e_Å": -1.26}, {"state": "the products on the surface", "energy_eV": -6.11, "lengths_Å": {"W188–Cl190": 5.22, "Cl190–Ti123": 2.36}, "height_of_its_W_above_the_undisturbed_layer's_highest_heavy_atom_Å": -1.0, "bonded_neighbours_Å": {"Ti123": "N155 2.11, N156 2.11, N158 2.13, N159 2.15, N103 2.19, Cl190 2.36", "W188": "N146 1.98, Cl192 2.39, Cl189 2.40, Cl193 2.40, Cl191 2.40", "Cl190": "Ti123 2.36"}, "bader_charges_e": {"Ti123": 1.96, "W188": 1.53, "Cl190": -0.7}, "moments_muB": {"cell": 0.75, "Ti123": 0.0, "W188": 0.81, "Cl190": 0.0}, "work_function_eV": 3.52, "dipole_e_Å": -0.99}], "positions_Å": {"the reaction's top": "N103 12.02 9.35 10.26; Ti123 12.03 9.36 12.36; Ti128 13.31 6.75 12.53; Ti133 12.01 2.60 12.35; Ti134 14.76 4.04 12.38; Ti140 10.67 5.36 12.45; N146 12.69 4.68 12.40; N155 10.02 10.01 12.39; N156 12.69 11.35 12.38; N158 11.30 7.35 12.23; N159 14.08 8.72 12.25; W188 12.60 5.02 14.53; Cl189 14.90 4.19 14.81; Cl190 12.56 8.37 14.62; Cl191 10.30 5.59 14.83; Cl192 12.00 2.66 14.82; Cl193 12.89 5.73 16.71"}, "notes_on_the_results": {"doubts": ["The program warned of the electronic state or energy of the reaction's top (density in vacuum).", "The program warned of the electronic state or energy of the products on the surface (density in vacuum)."]}}], "not_searched": ["No further reaction was searched, since in the learned potential the precursor reacts freely with the face itself."], "note_on_the_rates": "The bound precursor hardly leaves at these temperatures, so its metal is taken up however slowly it then reacts.", "rates": {"celsius": [250, 400, 550], "gas_pressure_Pa": 10, "log10_collisions_with_a_site_per_second": [4.1, 4.0, 4.0], "the_whole_molecule": {"vibrations": "estimated", "entropy_of_adsorption_J_per_mol_K_at_400_C_and_1_bar": -225, "desorption": {"log10_prefactor_per_second_at_400_C": 19.6, "arrhenius_activation_energy_eV_at_400_C": {"r²SCAN+rVV10": 6.0, "rev-vdW-DF2": 5.34, "optB88-vdW": 5.54}, "log10_rate_constant_per_second": {"r²SCAN+rVV10": [-38.3, -25.4, -17.2], "rev-vdW-DF2": [-31.9, -20.4, -13.1], "optB88-vdW": [-33.8, -21.9, -14.3], "spread": [6.4, 5.0, 4.1]}}, "log10_share_of_sites_taken_if_it_did_not_react": {"r²SCAN+rVV10": [0.0, 0.0, 0.0], "rev-vdW-DF2": [0.0, 0.0, 0.0], "optB88-vdW": [0.0, 0.0, 0.0], "spread": [0.0, 0.0, 0.0]}}, "reactions": [{"equation": "WCl₅ → WCl₄* + Cl*", "note": "By r²SCAN+rVV10 at 250 °C its product mostly falls back, so its rate rests on the assumed further step, and would be higher if that is quicker.", "vibrations": "from the clean face and estimated", "over_its_transition_state_from_the_bound_molecule": {"log10_prefactor_per_second_at_400_C": 13.2, "arrhenius_activation_energy_eV_at_400_C": {"r²SCAN+rVV10": 0.99, "rev-vdW-DF2": 0.97, "optB88-vdW": 0.91}, "log10_rate_constant_per_second": {"r²SCAN+rVV10": [3.7, 5.8, 7.2], "rev-vdW-DF2": [3.9, 6.0, 7.3], "optB88-vdW": [4.5, 6.4, 7.6], "spread": [0.8, 0.6, 0.4]}}, "log10_reverse_rate_constant_per_second": {"r²SCAN+rVV10": [3.3, 5.3, 6.6], "rev-vdW-DF2": [3.3, 5.3, 6.6], "optB88-vdW": [3.6, 5.6, 6.8], "spread": [0.3, 0.3, 0.2]}, "log10_rate_of_first_reaching_its_product_per_site_per_second": {"r²SCAN+rVV10": [3.6, 4.0, 4.0], "rev-vdW-DF2": [3.7, 4.0, 4.0], "optB88-vdW": [3.9, 4.0, 4.0], "spread": [0.3, 0.0, 0.0]}, "log10_rate_per_site_per_second": {"r²SCAN+rVV10": [0.4, 0.5, 0.6], "rev-vdW-DF2": [0.6, 0.6, 0.7], "optB88-vdW": [0.9, 0.8, 0.9], "spread": [0.5, 0.3, 0.3]}}]}, "notes_on_the_results": {"doubts": ["The program warned of the electronic state or energy of the layer alone (density in vacuum)."]}}, "run_times": ["annealing of the layer with the learned potential PET-MAD and D3(BJ), 2 runs (187 to 214 atoms): 506 to 671 s each on 16 vCPUs (AMD EPYC).", "search for the precursor's poses on the layer with the learned potential PET-MAD and D3(BJ), 2 runs (193 to 220 atoms): 759 to 893 s each on 16 vCPUs (AMD EPYC).", "search for the precursor's reaction in the layer with the learned potential PET-MAD and D3(BJ), 3 runs (193 to 220 atoms): 3,068 to 4,107 s each on 16 vCPUs (AMD EPYC).", "r²SCAN+rVV10 relaxation of a molecule in the DFT code, with the learned potential PET-MAD choosing the steps (6 atoms): 146 s on 8 vCPUs (AMD EPYC).", "r²SCAN+rVV10 single point of a molecule in the DFT code, with a search for lower electronic states (6 atoms): 61 s on 8 vCPUs (AMD EPYC).", "r²SCAN+rVV10 relaxation, with the learned potential PET-MAD choosing the steps, 6 runs (193 to 220 atoms): 422 to 5,147 s each on 32 vCPUs (AMD EPYC, Intel Xeon).", "anneals by molecular dynamics, and relaxations with a learned potential, and not DFT, 6 runs (193 to 220 atoms): 59 to 225 s each on one shared H100.", "r²SCAN+rVV10 single point, with a search for lower electronic states, 8 runs (193 to 220 atoms): 339 to 1,648 s each on 32 vCPUs (AMD EPYC, Intel Xeon).", "r²SCAN+rVV10 relaxation, with the learned potential PET-MAD choosing the steps, 4 runs (187 to 214 atoms): 166 to 600 s each on 16 vCPUs (AMD EPYC, Intel Xeon).", "r²SCAN+rVV10 single point, with a search for lower electronic states, 3 runs (187 to 214 atoms): 910 to 1,405 s each on 16 vCPUs (AMD EPYC, Intel Xeon).", "r²SCAN+rVV10 search for a saddle in the DFT code, with the learned potential PET-MAD choosing the steps, 3 runs (193 to 220 atoms): 420 to 6,613 s each on 32 vCPUs (AMD EPYC, Intel Xeon).", "r²SCAN+rVV10 held relaxation, with the learned potential PET-MAD choosing the steps (220 atoms): 1,987 s on 32 vCPUs (Intel Xeon).", "r²SCAN+rVV10 relaxation of a molecule in the DFT code, with the learned potential PET-MAD choosing the steps (14 atoms): 155 s on 16 vCPUs (Intel Xeon).", "r²SCAN+rVV10 single point of a molecule in the DFT code, with a search for lower electronic states (14 atoms): 36 s on 16 vCPUs (AMD EPYC).", "rev-vdW-DF2 single point, with a search for lower electronic states, 3 runs (187 to 214 atoms): 357 to 1,622 s each on 16 vCPUs (AMD EPYC, Intel Xeon).", "optB88-vdW single point, with a search for lower electronic states, 3 runs (187 to 214 atoms): 425 to 598 s each on 16 vCPUs (AMD EPYC).", "rev-vdW-DF2 single point of a molecule in the DFT code, with a search for lower electronic states (6 atoms): 58 s on 8 vCPUs (AMD EPYC).", "optB88-vdW single point of a molecule in the DFT code, with a search for lower electronic states (6 atoms): 58 s on 8 vCPUs (AMD EPYC).", "rev-vdW-DF2 single point, with a search for lower electronic states, 8 runs (193 to 220 atoms): 286 to 552 s each on 32 vCPUs (AMD EPYC, Intel Xeon).", "optB88-vdW single point, with a search for lower electronic states, 8 runs (193 to 220 atoms): 252 to 1,241 s each on 32 vCPUs (AMD EPYC, Intel Xeon).", "rev-vdW-DF2 single point of a molecule in the DFT code, with a search for lower electronic states (14 atoms): 58 s on 16 vCPUs (Intel Xeon).", "optB88-vdW single point of a molecule in the DFT code, with a search for lower electronic states (14 atoms): 59 s on 16 vCPUs (Intel Xeon)."]}